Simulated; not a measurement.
{"formula": "InSbSe", "space_group": "Pm", "property": "surface energy and band edges", "of": {"face": "(0 0 1)", "terminations": ["Sb, with Sb at 0.11 Å and In at 2.74 Å beneath it as cut", "Se, with Se at 0.41 Å and In at 1.40 Å beneath it as cut"]}, "method": {"name": "r²SCAN+rVV10 on a slab", "program": "dft"}, "notes": ["The cut breaks no bond between nearest neighbours.", "The slab's two sides differ, so its energy and stress are their means, and any pair of numbers is in the order of the terminations.", "The slab is bare and stoichiometric. A learned potential (PET-OMat) chose its cut.", "The values leave out spin–orbit coupling.", "The remaining notes are on the crystal's structure and ground state.", "Without spin–orbit coupling, a narrow gap in r²SCAN+rVV10 of a compound of Sb, Te, Hg or Tl can be too wide as well as too narrow."], "caution": "Some of these results are doubtful; see the notes after them.", "values": {"mean_surface_energy_J_per_m2": null, "ionisation_energy_eV": null, "electron_affinity_eV": null}, "structure": {"cell": {"a": 6.799, "b": 4.072, "c": 7.56, "beta": 106.9}, "sites": [["In", "1a", 0, 0, 0], ["In", "1b", 0.4662, 0.5, 0.0224], ["Sb", "1a", 0.2002, 0, 0.3854], ["Sb", "1b", 0.4986, 0.5, 0.401], ["Se", "1a", 0.5966, 0, 0.864], ["Se", "1b", 0.0806, 0.5, 0.8069]], "relaxed_in": "r²SCAN+rVV10", "starting_structure": "a calculated one from the Alexandria database", "slab": {"atoms": 18, "thickness_A": 21.7, "surface_cell": {"a": 4.07, "b": 6.8, "gamma": 90.0}}}, "ground_state": {"method": "r²SCAN+rVV10", "program": "dft", "energy_above_hull_meV_per_atom": 29, "magnetic_order": "none"}, "notes_on_the_results": {"notes": ["As cut, the slab has an electric field inside, from a polar cut or from charge that passes between its sides, and it wasn't relaxed. Another termination of this face needn't have one. Such a field tilts a slab's levels, and makes its energy depend on its thickness. So its figures are unreliable, and none is given as a value."], "on_the_method": {"known_error": "None applies, since it gives no value."}}, "run_times": {"this_property": ["The learned potential PET-OMat, first guess at the structure, which DFT may not use (6 atoms): 7 s on 4 vCPUs (Intel Xeon).", "The learned potential PET-OMat, screening and relaxations of candidate slabs (at most 128 atoms, 12 faces): 2.3 min on 16 vCPUs (AMD EPYC).", "r²SCAN+rVV10 single point, 2 runs: 6 s (6 atoms, 60 k-points) and 34 s (18 atoms, 15 k-points, cell with vacuum) on 4 vCPUs (AMD EPYC).", "r²SCAN+rVV10 single point with band energies, 2 runs (6 atoms, bands at 1 k-point): 9 s (45 k-points) and 12 s (80 k-points) on 4 vCPUs (AMD EPYC).", "HSE06 single point with band energies (6 atoms, 80 k-points, bands at 4 k-points): 33 s on 16 vCPUs (Intel Xeon).", "Together these used 50 vCPU-minutes."]}}